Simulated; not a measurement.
{"material": "amorphous SiO₂/largely crystalline HfO₂ with an oxide layer of 50% La and 50% Nb", "family": "dipole layers between amorphous silica and largely crystalline hafnia", "design": {"dopant": "La", "codopant": "Nb", "share": 50}, "added_cations_1e14_per_cm2": {"La": 3.63, "Nb": 3.63}, "method": "Learned potentials made this structure. NEP89 quenched the two films, and PET-MAD relaxed them, and then, with every mass set to 25 u, melted the middle of the stack at 5000 K, held it at 3200 K for 4.5 ps, cooled it to 1400 K in 9 ps and then to 100 K, and relaxed it. r²SCAN at 500 eV (PAW, Γ point, dipole correction) then relaxed it for up to 12 steps, towards 0.12 eV/Å. Atoms tagged 0 stayed where the potentials put them, and those tagged 2 moved as one body. The undoped stacks' and crystalline oxides' values were calculated beforehand in the DFT code, with the same PAW files. A threshold shift is the vacuum step of a blank, which is the same stack with a layer of HfO₂, less this stack's.", "check_against_measurements": "This method missed its check: for six elements, differences between mean shifts were 0.32 V off, where 0.25 was allowed and predicting no change gives 0.44. That supports a large change's direction, and not its size. The other quantities are unchecked. No measured shift was compared for Nb.", "limits": "There is no silicon channel, gate metal or fixed charge, and the layer was put at the interface by hand. The potentials have no explicit long-range electrostatics. PET-MAD's energies favour large dipoles more than r²SCAN's do, so it probably exaggerates differences between layers. The slab's free faces can set its gap. The melt's height is fixed by an assumed volume for each oxide, which the added thickness mostly repeats.", "note": "This is one small glass. Its step scatters from glass to glass by 0.6 to 1.2 V, depending on the layer, so only the mean of many is a prediction. A state's shares are as the DFT code divides it among the atoms, and another division would give other shares.", "zero_of_the_shifts": "The blank only adds HfO₂ to HfO₂, which should shift nothing, yet its vacuum step lies 0.26 ± 0.05 V from that of the stack with no layer, for an unknown cause. So the zero of these shifts is unsure by about that much, and those from the blank were mostly more negative than the measured ones.", "threshold_shift_of_all_cells_V": {"mean": -0.347, "standard_error": 0.067, "cells": 127, "mean_from_the_stack_with_no_layer": -0.077}, "r2SCAN": {"vacuum_step_hafnia_less_silica_eV": -1.548, "slab_gap_eV": 3.667, "highest_filled_state_shares": {"O": 0.93, "Si": 0.0, "Hf": 0.04, "Nb": 0.0, "La": 0.02}, "lowest_empty_state_shares": {"O": 0.32, "Si": 0.01, "Hf": 0.03, "Nb": 0.62, "La": 0.03}, "threshold_shift_V": -0.838, "largest_force_left_eV_per_angstrom": 0.097, "dopants": {"La": {"effective_coordination_number": 5.47, "oxygen_bond_angstrom": 2.454, "share_of_its_oxygens_on_Si": 0.5, "share_of_its_oxygens_on_Hf": 0.22}, "Nb": {"effective_coordination_number": 4.54, "oxygen_bond_angstrom": 1.908, "share_of_its_oxygens_on_Si": 0.29, "share_of_its_oxygens_on_Hf": 0.29}}, "Si_O_Si_bridges": 43, "oxygens_on_one_Si": 10, "O_O_bonds": 0}, "structure_from_the_learned_potentials": {"cell_angstrom": [10.5, 10.5, 30.0], "elements": "O Si Si Si O O O Si O O O Si Si O Si O Si Si Si O Si O O Si O O O Si Si O O O O O Si O O Si O O Si O O O O Si O O Si O O O O Si O Si O O O Si Si O O Si O O O O O O O O Hf O O Hf O O O O Hf O O Hf Hf O Hf O O O Hf O Hf O O O O O Hf O Hf O O O Hf O O Hf O O Hf Hf O O Hf O O O O Hf Hf O O O O Hf O Hf O O Hf O O O Hf O O O Hf O Hf O O Hf O Nb O O La O O La La O O O Nb Nb O O O O O La Nb O O O", "tags": "111000111110010001101110010110011100010110000011001010110000011100100001212122111212211222111112212121112212111121222211221111222212112222221121111111111111111111111111", "positions_angstrom": [[3.612, 4.461, 12.828], [4.385, 4.649, 11.454], [6.57, 7.182, 9.356], [1.159, 3.825, 6.171], [6.919, 7.622, 6.186], [6.469, 1.469, 6.408], [10.436, 4.204, 10.134], [9.508, 3.521, 11.257], [5.991, 4.524, 11.71], [7.127, 0.661, 11.458], [2.719, 2.883, 16.21], [8.874, 3.632, 6.496], [10.361, 4.846, 8.671], [2.368, 2.089, 12.933], [3.841, 4.795, 5.974], [1.033, 4.197, 7.757], [7.846, 0.888, 7.085], [8.133, 1.099, 10.233], [3.147, 10.032, 10.316], [4.77, 3.497, 5.575], [7.281, 5.467, 11.632], [9.671, 0.587, 10.383], [0.399, 1.612, 14.683], [8.081, 8.376, 7.07], [1.217, 0.791, 8.407], [10.447, 2.872, 12.377], [1.856, 8.238, 7.588], [1.828, 4.213, 15.985], [0.423, 10.484, 9.578], [8.982, 2.022, 6.789], [10.392, 9.069, 9.04], [8.66, 4.675, 12.03], [5.832, 7.976, 10.562], [7.377, 6.518, 12.856], [2.26, 1.358, 7.305], [3.602, 4.779, 7.574], [3.718, 9.927, 8.798], [6.498, 0.92, 12.998], [2.317, 4.683, 5.382], [8.356, 2.695, 10.477], [3.574, 1.093, 12.572], [7.567, 8.204, 8.63], [1.594, 2.268, 6.156], [10.159, 4.002, 5.544], [4.715, 6.122, 5.653], [6.066, 3.047, 6.459], [3.986, 6.172, 10.995], [3.885, 0.786, 11.004], [0.318, 7.854, 8.064], [0.245, 6.421, 8.837], [1.584, 10.278, 10.65], [8.157, 9.908, 6.529], [3.234, 10.177, 13.265], [4.162, 3.597, 8.516], [7.35, 1.849, 13.974], [4.52, 7.64, 11.447], [7.372, 3.883, 5.934], [3.384, 2.216, 8.117], [7.768, 0.681, 8.671], [3.17, 9.232, 7.422], [5.41, 7.195, 6.663], [4.035, 3.793, 10.109], [7.416, 6.021, 10.114], [0.993, 2.626, 13.598], [5.585, 6.609, 8.178], [2.811, 0.039, 6.528], [3.324, 8.579, 10.959], [9.612, 7.793, 6.943], [8.996, 4.578, 7.819], [4.389, 8.449, 6.731], [5.712, 3.369, 8.03], [4.088, 0.164, 15.672], [4.285, 10.441, 24.189], [5.624, 4.87, 16.717], [5.758, 10.442, 22.804], [3.232, 10.45, 20.417], [2.993, 8.699, 24.561], [8.278, 6.94, 22.61], [0.016, 1.541, 17.468], [7.07, 8.674, 20.918], [0.625, 1.876, 19.323], [8.281, 3.441, 22.611], [10.031, 6.592, 19.432], [4.286, 3.442, 24.192], [6.87, 5.194, 23.096], [9.988, 3.75, 19.588], [0.845, 5.083, 19.01], [5.753, 6.943, 22.802], [0.186, 1.691, 24.612], [0.186, 8.693, 24.615], [5.833, 1.646, 18.953], [9.61, 8.889, 20.344], [8.3, 3.329, 20.529], [7.039, 1.721, 20.936], [1.915, 5.218, 20.895], [3.032, 10.443, 22.604], [5.433, 8.69, 24.617], [1.857, 8.558, 20.849], [9.538, 3.441, 24.192], [0.688, 4.638, 17.034], [1.619, 5.196, 23.09], [6.767, 8.838, 17.188], [8.553, 7.206, 15.425], [1.91, 1.714, 20.999], [1.623, 1.694, 23.089], [0.502, 6.945, 22.799], [6.972, 6.859, 19.041], [6.873, 1.692, 23.097], [4.392, 1.637, 20.612], [7.155, 10.483, 19.027], [5.855, 8.76, 19.05], [8.353, 7.031, 20.465], [5.758, 3.443, 22.805], [7.572, 5.194, 21.0], [1.622, 8.694, 23.088], [0.507, 10.443, 22.799], [0.184, 5.193, 24.615], [5.431, 5.193, 24.618], [9.554, 1.487, 20.488], [3.401, 3.42, 20.454], [9.535, 6.942, 24.192], [8.284, 10.436, 22.612], [4.504, 5.275, 20.344], [4.514, 7.67, 13.048], [7.156, 3.523, 18.93], [8.353, 10.41, 20.572], [3.03, 3.444, 22.608], [9.54, 10.44, 24.191], [8.244, 5.194, 24.566], [8.246, 1.694, 24.567], [0.732, 8.47, 19.082], [2.99, 5.198, 24.561], [4.569, 10.433, 18.768], [9.848, 8.869, 17.639], [6.871, 8.692, 23.095], [3.026, 6.952, 22.606], [0.505, 3.444, 22.8], [2.994, 1.695, 24.561], [4.282, 6.944, 24.19], [5.434, 1.692, 24.618], [3.32, 6.923, 20.425], [1.579, 0.009, 19.104], [8.244, 8.692, 24.568], [5.819, 5.067, 18.603], [4.626, 3.327, 18.757], [8.421, 8.807, 16.447], [8.737, 4.357, 14.878], [8.688, 10.286, 15.478], [1.761, 0.472, 16.294], [5.012, 1.734, 13.043], [2.622, 8.18, 14.972], [2.356, 6.336, 13.48], [5.062, 2.97, 15.583], [2.038, 6.761, 18.748], [2.745, 5.631, 15.89], [4.825, 7.914, 15.909], [3.231, 7.394, 16.754], [8.846, 5.952, 14.05], [2.115, 8.756, 17.377], [1.286, 4.064, 14.405], [0.013, 6.389, 13.46], [4.455, 7.231, 18.394], [6.045, 9.971, 13.654], [8.694, 2.096, 15.876], [4.454, 9.265, 14.532], [4.39, 8.66, 20.592], [6.356, 1.845, 16.986], [2.009, 3.354, 19.007]]}, "structure_after_r2SCAN": {"cell_angstrom": [10.5, 10.5, 30.0], "elements": "O Si Si Si O O O Si O O O Si Si O Si O Si Si Si O Si O O Si O O O Si Si O O O O O Si O O Si O O Si O O O O Si O O Si O O O O Si O Si O O O Si Si O O Si O O O O O O O O Hf O O Hf O O O O Hf O O Hf Hf O Hf O O O Hf O Hf O O O O O Hf O Hf O O O Hf O O Hf O O Hf Hf O O Hf O O O O Hf Hf O O O O Hf O Hf O O Hf O O O Hf O O O Hf O Hf O O Hf O Nb O O La O O La La O O O Nb Nb O O O O O La Nb O O O", "tags": "111000111110010001101110010110011100010110000011001010110000011100100001212122111212211222111112212121112212111121222211221111222212112222221121111111111111111111111111", "positions_angstrom": [[3.635, 4.511, 12.692], [4.502, 4.589, 11.38], [6.543, 7.221, 9.364], [1.159, 3.825, 6.171], [6.919, 7.622, 6.186], [6.469, 1.469, 6.408], [10.498, 4.197, 10.118], [9.579, 3.466, 11.208], [6.079, 4.33, 11.711], [7.224, 0.641, 11.431], [3.128, 2.536, 15.85], [8.874, 3.632, 6.496], [10.361, 4.846, 8.671], [2.523, 2.016, 12.618], [3.841, 4.795, 5.974], [1.033, 4.197, 7.757], [7.846, 0.888, 7.085], [8.193, 1.084, 10.201], [3.172, 9.888, 10.32], [4.77, 3.497, 5.575], [7.29, 5.382, 11.682], [9.721, 0.572, 10.385], [0.68, 1.415, 14.458], [8.081, 8.376, 7.07], [1.217, 0.791, 8.407], [10.538, 2.791, 12.292], [1.856, 8.238, 7.588], [2.252, 3.878, 15.766], [0.465, 10.469, 9.583], [8.982, 2.022, 6.789], [10.392, 9.069, 9.04], [8.696, 4.588, 11.978], [5.796, 8.174, 10.449], [7.423, 6.332, 12.985], [2.26, 1.358, 7.305], [3.602, 4.779, 7.574], [3.718, 9.927, 8.798], [6.645, 0.806, 12.97], [2.317, 4.683, 5.382], [8.428, 2.677, 10.393], [3.72, 0.946, 12.618], [7.567, 8.204, 8.63], [1.594, 2.268, 6.156], [10.159, 4.002, 5.544], [4.715, 6.122, 5.653], [6.066, 3.047, 6.459], [4.351, 6.099, 10.782], [4.092, 0.41, 11.134], [0.318, 7.854, 8.064], [0.245, 6.421, 8.837], [1.643, 10.276, 10.65], [8.157, 9.908, 6.529], [3.292, 10.189, 13.538], [4.162, 3.597, 8.516], [7.506, 1.646, 14.021], [4.55, 7.61, 11.302], [7.372, 3.883, 5.934], [3.384, 2.216, 8.117], [7.768, 0.681, 8.671], [3.17, 9.232, 7.422], [5.41, 7.195, 6.663], [4.048, 3.7, 10.106], [7.328, 6.084, 10.22], [1.193, 2.5, 13.402], [5.585, 6.609, 8.178], [2.811, 0.039, 6.528], [3.201, 8.36, 10.838], [9.612, 7.793, 6.943], [8.996, 4.578, 7.819], [4.389, 8.449, 6.731], [5.712, 3.369, 8.03], [4.494, -0.186, 15.758], [5.073, 9.887, 24.003], [6.262, 4.384, 16.598], [6.545, 9.888, 22.618], [3.965, 9.908, 20.246], [3.78, 8.145, 24.376], [9.065, 6.386, 22.424], [0.63, 1.11, 17.312], [7.813, 8.133, 20.735], [1.369, 1.362, 19.125], [9.068, 2.887, 22.425], [10.748, 6.073, 19.26], [5.073, 2.888, 24.006], [7.657, 4.64, 22.91], [10.796, 3.243, 19.595], [1.561, 4.564, 18.86], [6.54, 6.389, 22.616], [0.974, 1.137, 24.426], [0.973, 8.139, 24.429], [6.587, 1.051, 18.83], [10.348, 8.326, 20.237], [9.049, 2.779, 20.34], [7.786, 1.155, 20.733], [2.684, 4.68, 20.72], [3.82, 9.889, 22.418], [6.221, 8.136, 24.432], [2.609, 7.997, 20.692], [10.325, 2.887, 24.007], [1.174, 4.155, 16.929], [2.406, 4.642, 22.904], [7.342, 8.291, 16.975], [9.297, 7.101, 15.229], [2.674, 1.237, 20.82], [2.41, 1.14, 22.903], [1.289, 6.391, 22.614], [7.716, 6.322, 18.85], [7.66, 1.138, 22.912], [5.132, 1.093, 20.459], [7.977, 9.898, 18.782], [6.583, 8.196, 18.872], [9.08, 6.481, 20.289], [6.545, 2.889, 22.619], [8.272, 4.638, 20.809], [2.409, 8.14, 22.902], [1.294, 9.89, 22.613], [0.971, 4.639, 24.429], [6.218, 4.639, 24.432], [10.281, 0.94, 20.258], [4.132, 2.873, 20.257], [10.323, 6.388, 24.006], [9.071, 9.882, 22.426], [5.248, 4.734, 20.133], [4.568, 7.642, 12.894], [7.995, 2.999, 18.68], [9.115, 9.855, 20.379], [3.818, 2.89, 22.422], [10.328, 9.886, 24.005], [9.031, 4.64, 24.38], [9.034, 1.14, 24.381], [1.437, 7.96, 18.955], [3.778, 4.644, 24.375], [5.343, 9.882, 18.658], [10.585, 8.476, 17.506], [7.658, 8.138, 22.909], [3.813, 6.398, 22.42], [1.292, 2.89, 22.614], [3.781, 1.141, 24.375], [5.07, 6.39, 24.004], [6.221, 1.138, 24.432], [4.06, 6.381, 20.24], [2.233, -0.507, 19.065], [9.031, 8.138, 24.382], [6.59, 4.511, 18.457], [5.405, 2.745, 18.583], [9.058, 8.542, 16.404], [9.087, 4.177, 14.779], [9.337, 10.042, 15.458], [2.011, -0.056, 15.84], [5.156, 1.616, 13.069], [2.963, 7.981, 14.999], [2.431, 6.258, 13.443], [5.499, 2.424, 15.658], [2.747, 6.236, 18.565], [3.142, 5.317, 15.757], [5.301, 7.558, 15.67], [3.828, 6.968, 16.689], [9.091, 5.747, 13.913], [2.87, 8.356, 17.404], [1.521, 3.885, 14.272], [0.17, 6.075, 13.064], [5.152, 6.725, 18.211], [6.216, 9.816, 13.52], [9.151, 1.89, 15.827], [4.763, 9.004, 14.505], [5.13, 8.103, 20.432], [7.029, 1.279, 16.886], [2.765, 2.849, 18.777]]}, "run_times": ["melt and quench of 2 cells with the learned potential PET-MAD, 64 runs (168 atoms): 2,417 to 5,120 s each on 4 vCPUs (AMD EPYC, Intel Xeon).", "r²SCAN relaxation, 127 runs (168 atoms): 125 to 1,059 s each on 16 vCPUs (AMD EPYC, Intel Xeon).", "HSE06 single point, 4 runs (168 atoms): 414 to 1,059 s each on 16 vCPUs (AMD EPYC, Intel Xeon)."]}